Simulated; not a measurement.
{"formula": "CaGeO3", "space_group": "C2/c", "property": "relaxed structure and formation energy", "method": {"name": "r²SCAN", "program": "dft", "known_error": "On oxides and halides in our tests, it missed measured formation enthalpies by 0.07 eV per atom and volumes by 1% on average. Its competing phases and elements may have used one too. Put on one zero, their energies agreed within 0.13 meV per atom in nine of ten, but about one magnetic run in fifty ended in another state."}, "notes": ["A learned potential took the relaxation's first steps, and DFT finished it. No distortion of lower symmetry was looked for, except any that an order of spins or orbitals brings, so the crystal may be unstable against one.", "The hull is built from a list of measured and predicted phases of these elements, in the same method. Most of those were relaxed by a learned potential and then loosely by DFT, which in a few left the potential's cell as it was.", "A label such as Ca1 counts that element's sites, in the structure's order.", "The formation energy is relative to fcc Ca, diamond Ge and O₂ molecules.", "The gap in r²SCAN is typically 20 to 30% too narrow, by our tests."], "structure": {"cell": {"a": 10.373, "b": 9.636, "c": 5.481, "beta": 102.03}, "sites": [["Ca", "4e", 0, 0.0959, 0.25], ["Ca", "4e", 0, 0.6958, 0.25], ["Ge", "8f", 0.2107, 0.4065, 0.2691], ["O", "8f", 0.1194, 0.0997, 0.6559], ["O", "8f", 0.1278, 0.2629, 0.139], ["O", "8f", 0.1493, 0.457, 0.5432]], "relaxed_in": "r²SCAN", "before_relaxation": {"source": "a calculated one from the Alexandria database", "space_group": "C2/c", "cell": {"a": 10.457, "b": 9.81, "c": 5.54, "beta": 101.85}, "sites": [["Ca", "4e", 0, 0.0976, 0.25], ["Ca", "4e", 0, 0.6983, 0.25], ["Ge", "8f", 0.2105, 0.4073, 0.2726], ["O", "8f", 0.119, 0.0985, 0.6552], ["O", "8f", 0.1265, 0.2662, 0.1394], ["O", "8f", 0.1502, 0.4537, 0.5519]]}}, "values": {"formation_energy_eV_per_atom": -2.522, "energy_above_hull_meV_per_atom": 14, "cohesive_energy_eV_per_atom": 5.42, "band_gap_eV": 3.83, "gap_is_direct": false, "least_direct_gap_eV": 3.95, "density_g_per_cm3": 3.98, "volume_Å3_per_atom": 13.4, "magnetic_order": "none", "dimensions_of_bonding": 3, "is_polar": false, "nearest_neighbours_Å": {"Ge–O": 1.71, "Ca–O": 2.25}, "neighbours": {"Ca1": "6 O (2 at 2.25, 2 at 2.31 and 2 at 2.37 Å) [CaO₆ octahedron, angles 75 to 98°]", "Ca2": "8 O (6 at 2.30 to 2.57 and 2 at 3.04 Å)", "Ge": "4 O at 1.71 to 1.83 Å [GeO₄ tetrahedron, angles 103 to 118°]", "O1": "1 Ge at 1.73 Å and 3 Ca (1 at 2.31, 1 at 2.37 and 1 at 2.44 Å)", "O2": "1 Ge at 1.71 Å and 2 Ca at 2.25 and 2.30 Å", "O3": "2 Ge at 1.82 and 1.83 Å (128° apart) and 2 Ca at 2.57 and 3.04 Å"}, "shortest_distances_of_other_pairs_Å": {"Ge–Ge": 3.28, "Ca–Ca": 3.31, "Ca–Ge": 3.35}, "lowest_mixture_of_other_formulas": [{"formula": "CaGe2O5", "space_group": "Pbam", "share_of_atoms": 0.533, "formation_energy_eV_per_atom": -2.285, "structure_is_from": "the Materials Project"}, {"formula": "Ca2GeO4", "space_group": "Pnma", "share_of_atoms": 0.467, "formation_energy_eV_per_atom": -2.803, "structure_is_from": "the Materials Project"}], "energy_above_that_mixture_meV_per_atom": 5}, "measured": ["Measured on CaGeO3 (perovskite, Pnma): density 5.17 g/cm³.", "Measured on CaGeO3 (triclinic, P-1): formation enthalpy -1285.3 kJ/mol (298 K).", "Measured on CaGeO3 (triclinic, P-1): formation enthalpy -1285.3 kJ/mol, or -2.6642 eV/atom (298 K).", "Measured on CaGeO3 (Pnma): volume 10.32 Å³/atom (diffraction)."], "notes_on_the_results": {"notes": ["Through its 6 O, Ca1 shares edges with 5 Ca, and corners with 6 Ge. Through its 8 O, Ca2 shares edges with 5 Ca and 4 Ge, and corners with 4 Ge. Through its 4 O, Ge shares edges with 2 Ca, and corners with 5 Ca and 2 Ge (Ge–O–Ge 128°).", "The crystal lies 14 meV per atom above another structure of this formula, one from the Materials Project in space group I4_1/a. That structure has a formation energy of −2.536 eV per atom and 12.1 Å³ per atom, and is listed with 80 atoms in its primitive cell. On its own mesh of k-points, that structure's gap is 3.4 eV in r²SCAN. The Materials Project or the COD lists a sample in that space group.", "The CaGe₂O₅ in the mixture lies 2 meV per atom below a measured form, which is in space group P-1 (COD 8103645).", "The relaxed crystal is itself among the listed phases, one built by analogy with a form of MgGeO₃.", "No moments survive from a start with parallel spins.", "The band gap is indirect, from the zone-boundary point k = (1, 0, 0) to Γ. The least direct gap lies at Γ. Here k is in the reciprocal axes of the conventional cell."]}, "run_times": {"relaxation_and_ground_state": ["The learned potential PET-MAD, first guess at the structure, which DFT may not use (20 atoms): 10 s on 4 vCPUs (Intel Xeon).", "r²SCAN single point (20 atoms, 40 k-points, spin-polarised): 13 s on 4 vCPUs (AMD EPYC).", "r²SCAN single point (20 atoms, 144 k-points): 9 s on 16 vCPUs (AMD EPYC).", "r²SCAN relaxation (20 atoms, 40 k-points, 6 steps): 8 s on 16 vCPUs (AMD EPYC).", "r²SCAN single point with band energies (20 atoms, 40 k-points, bands at 83 k-points): 14 s on 16 vCPUs (Intel Xeon).", "r²SCAN single point with band energies (20 atoms, 40 k-points, bands at 10 k-points): 11 s on 4 vCPUs (AMD EPYC).", "Together these used 11 vCPU-minutes."]}}